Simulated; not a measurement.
{"formula": "La3RhPt8", "space_group": "R-3m", "property": "electric field gradients and quadrupole couplings", "method": {"name": "r²SCAN", "program": "dft", "known_error": "These runs use's own PAW data, which differ from the ground state's."}, "notes": ["The gradients are for atoms at rest. Vzz is the tensor's principal value of largest size. A coupling is the size of eQVzz/h, for the isotope's tabulated quadrupole moment Q (Stone, IAEA, INDC(NDS)-0833, 2021). A site's number counts its element's sites in the structure's order.", "Spin–orbit coupling is left out, which can move the gradients at and beside Pt. In our tests it moved some heavy elements' by next to nothing, and Bi's in Bi₂Se₃ by over half."], "caution": "Some of these results are doubtful; see the notes after them.", "values": {"sites": {"La1": {"Vzz_1e21_V_per_m2": 18.4, "asymmetry": 0.0, "isotope": "139La", "quadrupole_coupling_size_MHz": 91.5, "highest_NQR_line_MHz": 19.6}, "La2": {"Vzz_1e21_V_per_m2": -1.03, "asymmetry": 0.0, "isotope": "139La", "quadrupole_coupling_size_MHz": 5.12, "highest_NQR_line_MHz": 1.1}, "Rh": {"Vzz_1e21_V_per_m2": -7.75, "asymmetry": 0.0}, "Pt1": {"Vzz_1e21_V_per_m2": -15.5, "asymmetry": 0.0, "Vzz_axis": "along c"}, "Pt2": {"Vzz_1e21_V_per_m2": -23.9, "asymmetry": 0.67, "Vzz_axis": "at 31° to its shortest bond (to Pt)"}}}, "structure": {"cell": {"a": 5.44, "c": 26.912}, "sites": [["La", "3a", 0, 0, 0], ["La", "6c", 0, 0, 0.1407], ["Rh", "3b", 0, 0, 0.5], ["Pt", "6c", 0, 0, 0.3325], ["Pt", "18h", 0.1659, 0.8341, 0.249]], "relaxed_in": "r²SCAN", "starting_structure": "a calculated one from the Open Quantum Materials Database"}, "ground_state": {"method": "r²SCAN", "program": "dft", "energy_above_hull_meV_per_atom": 11, "magnetic_order": "none"}, "notes_on_the_results": {"notes": ["By Löwdin's projections in the DFT code, Pt1's d orbitals hold 9.04 electrons, and dxy + dx²−y² − (dxz + dyz)/2 − dz² is +0.15, with z along the axis of Vzz; Pt2's d orbitals hold 8.95 electrons, and dxy + dx²−y² − (dxz + dyz)/2 − dz² is +0.10, with z along the axis of Vzz. These counts move charge from anions to cations, so they compare only between sites with like neighbours, and to about 0.03 electron. A positive imbalance makes Vzz more positive, but uneven p orbitals, which aren't counted, often outweigh it.", "The gradient at Pt1 and Pt2 is what is left of large parts that cancel.", "At La1, La2 and Rh, a coarser mesh of k-points may change the gradient by up to a quarter, or by 0.04 × 10²¹ V/m² where it is small.", "We haven't compared a gradient at Pt1 and Pt2 with measurement, so the known error doesn't cover it."]}, "run_times": {"this_property": ["r²SCAN single point with electric field gradients (12 atoms, 864 k-points): 47 s on 4 vCPUs (Intel Xeon).", "r²SCAN single point with electric field gradients on a coarser k-mesh as a check (12 atoms, 500 k-points): 97 s on 4 vCPUs (Intel Xeon).", "r²SCAN single point (12 atoms, 500 k-points): 48 s on 4 vCPUs (AMD EPYC).", "Together these used 13 vCPU-minutes."]}}